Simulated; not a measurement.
{"formula": "Fe5Ni2", "space_group": "I4/mmm", "property": "shifts of the vibrations at Γ with pressure", "method": {"name": "harmonic modes at Γ, from force constants by displacements in r²SCAN, in cells with 2% less and more volume, with the shape and atoms relaxed, in the same magnetic order", "program": "The DFT code, with our own scripts for the modes and their slopes", "known_error": "In our only test on a metal, Sb, the slope was nearly twice the measured one, while in 14 insulators without moments, half of 62 measured slopes, all under 10 cm⁻¹ per GPa, were met within 0.4."}, "notes": ["A Grüneisen parameter is −d ln ν/d ln V, and a slope is that times the frequency over the bulk modulus, both at zero pressure and 0 K.", "In our tests, two codes' Grüneisen parameters differed by up to 0.15 for lines above 170 cm⁻¹, and mostly by up to 0.4 for those from 90 to 150, and none under 90 was compared. For a line near 90 cm⁻¹ that pressure softens fast, they were −5.9 and −4.4.", "In our tests on 20 non-magnetic metals in r²SCAN, 1.5 times the k-points along each axis changed the highest line's Grüneisen parameter by 3% or less in 18, and by 10 and 14% in the other two.", "The k-points can move a metal's low modes far: in our tests a denser mesh raised one by half in one metal, and made a large imaginary one real in another.", "The remaining notes are on the crystal's structure and ground state.", "r²SCAN puts the magnetic metals Cr, Fe and Co too low in energy beside many of their compounds, so one that has been made can seem unstable, most of all where that element is among its competing phases.", "r²SCAN can give a metal moments that are too large, or that the real one lacks, and can choose the wrong order."], "caution": "Some of these results are doubtful; see the notes after them.", "structure": {"cell": {"a": 2.844, "c": 19.848}, "sites": [["Fe", "2a", 0, 0, 0], ["Fe", "4e", 0, 0, 0.146], ["Fe", "4e", 0, 0, 0.428], ["Ni", "4e", 0, 0, 0.2872]], "relaxed_in": "r²SCAN", "starting_structure": "a calculated one from the Alexandria database"}, "values": {"highest_mode_slope_cm-1_per_GPa": 2.7, "highest_mode_gruneisen_parameter": 1.58, "least_gruneisen_parameter_of_modes_from_50_cm-1": 1.44, "modes": [{"frequency_cm-1": 121, "symmetry": "Eu", "allowed_in": "infrared", "gruneisen_parameter": 1.6, "slope_cm-1_per_GPa": 1.0, "kinetic_energy_and_motion": "Fe 62%, Ni 38%"}, {"frequency_cm-1": 122, "symmetry": "Eg", "allowed_in": "Raman", "gruneisen_parameter": 1.7, "slope_cm-1_per_GPa": 1.1, "kinetic_energy_and_motion": "Fe 82%, Ni 18%"}, {"frequency_cm-1": 159, "symmetry": "A1g", "allowed_in": "Raman", "gruneisen_parameter": 2.4, "slope_cm-1_per_GPa": 2.1, "kinetic_energy_and_motion": "Fe 76%, Ni 24%"}, {"frequency_cm-1": 160, "symmetry": "A2u", "allowed_in": "infrared", "gruneisen_parameter": 2.2, "slope_cm-1_per_GPa": 1.9, "kinetic_energy_and_motion": "Fe 52%, Ni 48%"}, {"frequency_cm-1": 217, "symmetry": "Eg", "allowed_in": "Raman", "gruneisen_parameter": 1.74, "slope_cm-1_per_GPa": 2.0, "kinetic_energy_and_motion": "Fe 51%, Ni 49%"}, {"frequency_cm-1": 234, "symmetry": "Eu", "allowed_in": "infrared", "gruneisen_parameter": 1.54, "slope_cm-1_per_GPa": 1.9, "kinetic_energy_and_motion": "Fe 72%, Ni 28%"}, {"frequency_cm-1": 254, "symmetry": "A1g", "allowed_in": "Raman", "gruneisen_parameter": 1.85, "slope_cm-1_per_GPa": 2.5, "kinetic_energy_and_motion": "Ni 73%, Fe 27%"}, {"frequency_cm-1": 259, "symmetry": "A2u", "allowed_in": "infrared", "gruneisen_parameter": 1.79, "slope_cm-1_per_GPa": 2.5, "kinetic_energy_and_motion": "Fe 78%, Ni 22%"}, {"frequency_cm-1": 274, "symmetry": "Eg", "allowed_in": "Raman", "gruneisen_parameter": 1.66, "slope_cm-1_per_GPa": 2.5, "kinetic_energy_and_motion": "Fe 67%, Ni 33%"}, {"frequency_cm-1": 282, "symmetry": "A1g", "allowed_in": "Raman", "gruneisen_parameter": 1.82, "slope_cm-1_per_GPa": 2.8, "kinetic_energy_and_motion": "Fe 97%"}, {"frequency_cm-1": 296, "symmetry": "Eu", "allowed_in": "infrared", "gruneisen_parameter": 1.44, "slope_cm-1_per_GPa": 2.3, "kinetic_energy_and_motion": "Fe 96%"}, {"frequency_cm-1": 312, "symmetry": "A2u", "allowed_in": "infrared", "gruneisen_parameter": 1.58, "slope_cm-1_per_GPa": 2.7, "kinetic_energy_and_motion": "Fe 100%"}], "bulk_modulus_GPa": 184, "percent_change_of_axes_for_1_percent_of_volume": {"a": 0.29, "c": 0.42}}, "ground_state": {"method": "r²SCAN", "program": "dft", "energy_above_hull_meV_per_atom": 46, "magnetic_order": "ferromagnetic", "kind_of_order_is_decided_in_this_method": false}, "notes_on_the_results": {"notes": ["If it's really a metal, free electrons largely hide the infrared lines.", "A separate calculation of its harmonic spectrum, by frozen waves, found no imaginary mode at its own wavevectors.", "The remaining notes are on the crystal's structure and ground state.", "The magnetic order is undecided, since the lowest states are too close to rank with confidence."]}, "run_times": {"this_property": ["r²SCAN relaxation in a fixed cell, 7 runs (7 atoms, 1,152 k-points, spin-polarised): from 14 s (1 step) to 23 s (4 steps) on 16 vCPUs (AMD EPYC), summing to 2.0 min.", "r²SCAN finite-difference Γ-point phonons with their ground state, 3 runs (7 atoms, 1,152 k-points, spin-polarised): 9.0 to 12 min each on 16 vCPUs (Intel Xeon), summing to 31 min.", "Together these used 8.9 vCPU-hours."]}}